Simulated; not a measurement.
{"formula": "Ti7Bi2", "space_group": "P-62m", "property": "orbital make-up of the electronic states", "method": {"name": "r²SCAN, with Löwdin's projections of the states", "program": "our DFT code", "known_error": "In our tests on 61 crystals, our DFT code and VASP agreed within 0.05 eV on a centre and 1 point on a share nine times in ten, but another choice of orbitals often changes a share by 10 to 60% of itself, and typically moves a centre by 0.1 eV, or by 0.3 for an early metal's d and 0.7 for a metal's p."}, "notes": ["Our DFT code projects the states on free atoms' orbitals, made orthogonal by Löwdin's method, and our own script averages over energy, so counts and shares are approximate.", "A shell's centre is the mean energy of the middle 80% of its filled states, over all its element's atoms, and its marks are the means around their 10% and 90% points. Its count includes its share of the bonds, so a formally empty shell has one too.", "Energies are from the Fermi level, and states are counted down to −17 eV. A shell may have gaps between its marks, so its centre is a mean and needn't be a level. Weight in a distant band can pull a mark far out, and the centre too.", "Densities of states are of both spins, and are converged to about 5%, except beside narrow peaks and in dips. Those at the Fermi level are averaged over about 0.1 eV, so beside a steep edge they take in its tail.", "The rest of the states lies in shells that aren't named, such as most elements' outer s, or in no orbital, as between the atoms. Most metals' empty p shells aren't projected on, so their neighbours' counts and shares take in part of that weight.", "These states are calculated without spin–orbit coupling, which would split Bi 6p."], "caution": "The crystal's structure or ground state is in some doubt; see the notes after the results.", "structure": {"cell": {"a": 7.382, "c": 3.693}, "sites": [["Ti", "1a", 0, 0, 0], ["Ti", "3f", 0.384, 0, 0], ["Ti", "3g", 0.7621, 0, 0.5], ["Bi", "2d", "1/3", "2/3", 0.5]], "relaxed_in": "r²SCAN", "starting_structure": "a calculated one from the Open Quantum Materials Database"}, "values": {"filled_shells": {"Ti 3d": {"electrons_per_atom": 3.0, "centre_eV": -1.39, "lower_mark_eV": -3.2, "upper_mark_eV": -0.4}, "Bi 6s": {"electrons_per_atom": 1.6, "centre_eV": -11.96, "lower_mark_eV": -12.6, "upper_mark_eV": -9.4}, "Bi 6p": {"electrons_per_atom": 3.9, "centre_eV": -3.69, "lower_mark_eV": -5.3, "upper_mark_eV": -1.6}}, "states_at_the_fermi_level_per_eV_per_atom": 0.76, "mean_states_per_eV_per_atom_in_ranges_from_the_fermi_level": {"−1.5 to 0 eV": 1.04, "−0.3 to 0 eV": 0.67, "0 to 0.3 eV": 0.88, "0 to 1.5 eV": 1.43}, "shares_at_the_fermi_level_percent": {"Ti 3d": 92, "Bi 6p": 2, "the rest": 5}, "states_at_the_fermi_level_per_eV_per_atom_of_its_element": {"Ti 3d": 0.9, "Bi 6s": 0.003, "Bi 6p": 0.073}}, "ground_state": {"method": "r²SCAN", "program": "our DFT code", "energy_above_hull_meV_per_atom": 90, "magnetic_order": "ferrimagnetic", "kind_of_order_is_decided_in_this_method": false}, "notes_on_the_results": {"notes": ["Within 1.5 eV of the Fermi level the density of states, per eV and atom and averaged over about 0.1 eV, is highest (2.24) at +1.35 eV. Within 1.5 eV of the Fermi level it is lowest (0.62) at −0.10 eV.", "The remaining notes are on the crystal's structure and ground state.", "DFT often gives a metal weak moments that the real one lacks, so this one's may not be real.", "In its magnetic order, a distortion shifts atoms by up to 0.02 Å, which is averaged out in the structure that is given."]}, "run_times": {"this_property": ["Our DFT code, r²SCAN single point with density of states (9 atoms, 360 k-points, 2,178-point k-mesh for the density of states, spin-polarised): 1.8 min on 16 vCPUs (AMD EPYC)."]}}